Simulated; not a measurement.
{"formula": "K2Ca2(SO4)3", "space_group": "P2_13", "property": "Bader charges", "method": {"name": "r²SCAN, with Bader's analysis of the density", "program": "our DFT code", "known_error": "In our tests on over 100 crystals, our DFT code's and VASP's mean charges of an element differed by 0.01 e in the median, and by about 0.3 e at most, in perchlorates, where our DFT code's match a calculation with all the electrons."}, "notes": ["A Bader charge is not an oxidation state: in a salt it's usually smaller, and in an alloy it also counts how the atoms share the space.", "Our own script averages the atoms' charges, and gives any maximum of the density on a bond between two like atoms of a non-metal or metalloid to those atoms.", "The remaining notes are on the crystal's structure and ground state.", "A real form can lie above another if it is made at high pressure or temperature. DFT can also misrank two forms, as r²SCAN puts rutile above anatase, and hcp Co above bcc.", "The gap in r²SCAN is typically 20 to 30% too narrow, by our tests."], "caution": "The crystal's structure or ground state is in some doubt; see the notes after the results.", "values": {"mean_charges_e": {"K": 0.91, "Ca": 1.69, "S": 4.1, "O": -1.46}, "mean_basin_volumes_Å3": {"K": 20.9, "Ca": 12.2, "S": 3.5, "O": 17.5}}, "structure": {"cell": {"a": 10.48}, "sites": [["K", "4a", 0.0515, 0.0515, 0.0515], ["K", "4a", 0.8115, 0.8115, 0.8115], ["Ca", "4a", 0.3274, 0.3274, 0.3274], ["Ca", "4a", 0.5866, 0.5866, 0.5866], ["S", "12b", 0.0069, 0.2298, 0.374], ["O", "12b", 0.0156, 0.1028, 0.3125], ["O", "12b", 0.0215, 0.0873, 0.7248], ["O", "12b", 0.0373, 0.8259, 0.219], ["O", "12b", 0.0752, 0.8668, 0.7675]], "relaxed_in": "r²SCAN", "starting_structure": "a measured one from the Crystallography Open Database"}, "ground_state": {"method": "r²SCAN", "program": "our DFT code", "energy_above_hull_meV_per_atom": 16, "magnetic_order": "none"}, "notes_on_the_results": {"notes": ["The remaining notes are on the crystal's structure and ground state.", "Another structure of this formula, one from the Materials Project in space group P2_12_12_1, lies 10 meV per atom below the crystal."]}, "run_times": {"this_property": ["Our DFT code, r²SCAN single point with Bader charges (76 atoms, 32 k-points): 77 s on 16 vCPUs (Intel Xeon)."]}}